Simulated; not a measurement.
{"material": "amorphous Al₅₆Hf₄₄ oxynitride with 50% N", "nominal_atomic_percent": {"Al": 23.57, "Hf": 18.52, "N": 28.96, "O": 28.96}, "how_its_cells_were_made": "The learned potential PET-MAD-S 1.6 cooled 6 melts of about 101 atoms (starting temperature 4200 to 4400 K) at 92 to 96 K/ps, with its pressure corrected to DFT's, to 45% of their starting temperature, and then to 300 K in a few ps. VASP, in r²SCAN+rVV10 without spin, then relaxed each glass's atoms and volume at 0 K. Springs kept the hot anions from pairing. So fast a quench leaves more disorder than a real glass has, and the composition may really crystallise or unmix.", "cell": "Number 2 of 6. One cell's values scatter about the glass's.", "atoms_in_the_cell": {"Al": 24, "Hf": 19, "N": 30, "O": 29}, "structure": {"method": "A learned potential's quench, last relaxed in r²SCAN+rVV10 by our DFT code.", "cubic_cell_side_angstrom": 10.658, "positions_angstrom": {"Al": [[8.36, 1.04, 2.47], [3.27, 1.71, 4.52], [5.48, 2.15, 2.4], [5.22, 0.83, 6.67], [10.17, 6.35, 0.29], [4.95, 0.62, 9.74], [7.94, 3.68, 6.42], [0.39, 1.36, 4.23], [0.55, 8.3, 8.66], [7.18, 5.65, 3.81], [8.17, 7.98, 9.25], [7.9, 2.16, 10.35], [3.79, 6.5, 7.73], [2.03, 0.02, 9.45], [1.85, 3.46, 2.14], [7.11, 9.96, 0.63], [2.13, 10.61, 6.54], [3.13, 9.26, 3.88], [4.34, 6.85, 4.72], [7.62, 6.21, 6.62], [4.2, 3.01, 0.21], [9.75, 6.53, 3.63], [9.89, 10.43, 10.51], [1.58, 7.7, 1.31]], "Hf": [[0.13, 5.38, 7.78], [6.31, 9.66, 3.68], [7.17, 5.05, 0.64], [5.78, 3.74, 8.37], [1.76, 4.46, 4.93], [7.86, 0.94, 5.4], [2.83, 2.97, 7.7], [9.33, 3.7, 3.0], [5.71, 8.67, 7.49], [2.43, 5.65, 9.93], [1.4, 7.71, 5.96], [10.07, 9.25, 2.89], [10.27, 1.09, 7.64], [0.46, 2.83, 10.36], [8.88, 8.54, 5.79], [4.7, 8.17, 0.13], [5.42, 3.92, 5.19], [4.25, 5.34, 1.93], [2.55, 0.25, 1.57]], "N": [[3.43, 1.3, 6.36], [4.53, 7.72, 8.88], [10.52, 8.03, 4.58], [2.79, 4.09, 0.56], [0.32, 4.9, 9.79], [1.22, 9.9, 8.01], [1.88, 6.73, 7.85], [6.37, 2.3, 6.5], [7.31, 3.75, 9.66], [8.3, 5.41, 2.36], [1.51, 1.82, 8.87], [6.11, 10.14, 5.69], [1.73, 2.6, 3.91], [10.5, 7.25, 1.95], [5.33, 5.57, 3.84], [8.81, 10.26, 1.33], [9.54, 1.47, 9.7], [9.29, 1.79, 3.91], [3.17, 6.87, 0.84], [4.45, 2.3, 9.17], [8.38, 9.7, 4.07], [3.87, 4.83, 8.58], [5.56, 3.77, 1.37], [2.58, 9.2, 5.56], [7.57, 7.8, 7.51], [3.57, 10.18, 10.44], [6.66, 0.96, 3.15], [1.12, 3.94, 6.87], [6.41, 4.89, 6.79], [8.06, 6.82, 4.87]], "O": [[2.57, 6.45, 4.93], [4.61, 8.31, 3.8], [0.71, 0.85, 5.9], [5.32, 10.55, 8.18], [8.94, 10.43, 6.75], [8.55, 6.53, 10.23], [3.49, 0.26, 3.48], [4.17, 1.58, 1.31], [0.15, 3.87, 1.68], [3.59, 4.02, 5.9], [9.04, 2.32, 6.64], [6.81, 8.84, 9.96], [6.61, 0.86, 10.54], [0.89, 7.43, 10.26], [8.96, 5.06, 6.97], [2.66, 4.8, 3.04], [4.64, 2.59, 3.88], [9.61, 9.03, 9.42], [7.61, 3.97, 4.56], [2.29, 8.92, 2.35], [5.85, 9.29, 1.64], [10.26, 7.54, 7.26], [0.95, 10.22, 0.22], [5.77, 6.43, 0.8], [10.51, 5.0, 4.2], [4.76, 7.17, 6.37], [8.36, 2.55, 1.42], [0.69, 0.06, 3.09], [1.51, 1.9, 1.17]]}}, "density": {"method": "The volume that VASP's r²SCAN+rVV10 gave after the learned potential's quench.", "known_error": "It was 4% from the measured density (root mean square) in 45 oxide glasses and dense films.", "g_per_cm3": 6.75}, "thermal_conductivity": {"method": "Calculated by the harmonic theory of Allen and Feldman, in r²SCAN+rVV10 without spin, by our plane-wave PAW DFT code. That relaxed the cell's atoms again at its volume, to 0.003 eV/Å, and found its force constants by perturbation theory, at 500 eV and Γ. They were interpolated to 4×4×4 wavevectors, with the long-ranged forces of the Born charges. A mode's diffusivity sums its couplings to the others by the heat flux, and we gave that sum's delta function a Gaussian's standard deviation of 1.4 meV, which is four spacings of the lower half of the modes. The modes have Bose–Einstein statistics, and the structure is frozen at every temperature. Anharmonicity, the long free paths of sound waves, any electrons' heat and a film's interfaces are left out.", "known_error": "It usually reads low, and it failed its check on films. For about 55 bulk oxide glasses at room temperature, it gave a median 0.8 of the measured value, and 0.65 to 1.1 for eight in ten. About a quarter of those were measured as diffusivities, which we multiplied by our own heat capacities. For 19 oxide and nitride films the median was 0.8 too, but that range was 0.5 to 1.6, and it predicted the changes between one laboratory's films no better than assuming none. In–Zn and In–Ga–Zn oxides read 0.45 to 0.75, and no oxide of Hf or Zr could be checked. Other temperatures are nearly unchecked, and the cold values can be much lower still, as Si₃N₄'s was at 100 K.", "at_300_k_w_per_m_k": 0.826, "along_x_y_and_z_at_300_k_w_per_m_k": [0.836, 0.785, 0.857], "by_temperature_w_per_m_k": {"100 K": 0.349, "150 K": 0.512, "200 K": 0.646, "250 K": 0.749, "300 K": 0.826, "400 K": 0.928, "500 K": 0.987, "600 K": 1.02}}, "dielectric_response": {"method": "Perturbation theory in r²SCAN+rVV10 by our DFT code, on a shifted 2×2×2 mesh, with the ions' part from the harmonic modes at Γ. One soft mode can dominate that part in a cell.", "known_error": "These weren't themselves checked against measurements. In 356 oxide cells both constants were a median 2% above those of a method in VASP, whose static constant erred by about 25% against measured oxides. That one was 1.6 to 1.8 times too high for five of nine films with much La or Zr, and only 0.4 to 0.6 of the four highest measured constants, those of Nb₂O₅, SrTa₂O₆, LaLuO₃ and a bismuth borate.", "electronic_dielectric_constant": 4.78, "static_dielectric_constant": 16.1, "mean_born_charges_e": {"Al": 2.8, "Hf": 4.59, "N": -2.82, "O": -2.4}}, "run_times": ["r²SCAN+rVV10 relaxation, perturbation theory with a field and Allen–Feldman sums in our DFT code (102 atoms): 738 s on 16 vCPUs (AMD EPYC)."]}